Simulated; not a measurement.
{"material": "Mo(110) on Ti₂N(110) (anti-rutile structure)", "family": "metal films on conducting carbides and nitrides", "design": {"metal": "Mo(110)", "substrate": "Ti2N(110)"}, "interface": "Mo(110) on Ti₂N(110) (anti-rutile structure)", "metal_structure": "bcc", "model": "A clean film on a clean face, at 0 K. It is strained to a common cell with at least six of its atoms to a layer, and never to a smaller one or a multiple of that, even where the two lattices match, so it usually meets the face at many different sites. The work of adhesion is the work to part them, or twice the metal's surface energy if that is less. The contact angle follows from it by the Young–Dupré equation.", "method": "r²SCAN+rVV10 with PAW at 450 eV, in the DFT code. The learned potential PET-MAD searched for the face's reconstruction and the film's placing, and DFT relaxed the lowest that it found, with the ceramic's lower half held and the film's outer layers rigid. There is no dipole correction. Each material's crystal and surface energy, and an insulator's band edges, were calculated once beforehand, and aren't among this design's timed runs.", "check_against_measurements": {"summary": "The work of adhesion was compared with published wetting, mostly read at second hand (Samsonov 1980, Xiao 1996, Nicholas 1998, Frage 2002, and others). Nearly all is of liquid drops, whose works were divided by 0.78, the median ratio of the liquids' measured tensions to the calculated surface energies. Only six pairs on these crystals were scored, too few for a verdict. Changes between Ag, Cu, Co and Ni on TiN were 0.89 J/m² off, against 1.68 for predicting none. The one change of substrate was 2.7 J/m² off, against a single doubtful angle for Co on ZrN, so the least change is supported only for a change of metal. On TiN and TiC, Ag, Cu, Co and Sn came out 0.5 to 1.2 J/m² too high. Pairs that reacted in the laboratory or were disputed were left out, though some are allowed here, such as Co on TiC. The angle was not scored, and the height is unchecked. Those six are all on the rock salt structure. Two that were found later, Cu on Mo₂C and Ag on Ti₂SnC, were missed by 0.1 and 0.2 J/m². The second was calculated to wet fully, so its value is just twice silver's surface energy. The other structures are unchecked, as are films of Sb, Bi and compounds.", "properties": {"work of adhesion": {"bar": "missed, with an error in a change of 1.30 J/m² where at most 0.45 was allowed, on 4 independent changes where 8 were needed", "least_change_taken_as_resolved": "1.5 J/m²"}}}, "caution": "Some of these results are doubtful; see the notes after them.", "work_of_adhesion_J_per_m2": 3.84, "work_to_part_J_per_m2": 3.84, "work_to_part_before_sides_relax_J_per_m2": 5.07, "work_to_part_by_PET_MAD_J_per_m2": 3.11, "given_back_as_sides_relax_J_per_m2": {"film": 1.1, "ceramic": 0.13}, "contact_angle_degrees": 82, "metal_surface_energy_J_per_m2": 3.37, "ceramic_surface_energy_mean_of_both_faces_J_per_m2": 2.87, "first_layer_above_highest_ceramic_atom_angstrom": 1.73, "first_layer_to_nearest_ceramic_atom": {"Mo–Ti": {"least_angstrom": 2.42, "mean_angstrom": 2.78, "film_atoms": 13, "film_atoms_near_the_least": 7, "near_means_within_angstrom": 0.35}, "Mo–N": {"least_angstrom": 2.09, "mean_angstrom": 3.4, "film_atoms": 13, "film_atoms_near_the_least": 2, "near_means_within_angstrom": 0.35}}, "in_the_top_angstrom_of_a_cell_of_the_bare_face": "1 Ti", "area_angstrom2": 84.1, "film_principal_strains": [-0.0117, -0.0633], "angle_as_laid_between_film_shortest_in_plane_bond_and_face_shortest_repeat_degrees": 24.8, "k_mesh": [4, 3, 1], "crystals": ["Ti₂N is indexed in P42/mnm, with a = 4.925 Å, c = 3.019 Å, as DFT relaxed it. It started from the Crystallography Open Database's entry 1100031, which PET-MAD relaxed first."], "structure_relaxed_by_PET_MAD": {"cell_angstrom": [[-6.965, 3.019, 0.0], [-6.965, -9.056, 0.0], [0.0, 0.0, 29.398]], "elements": ["Ti", "Ti", "Ti", "Ti", "N", "N", "N", "N", "Ti", "Ti", "Ti", "Ti", "Ti", "Ti", "Ti", "Ti", "N", "N", "N", "N", "Ti", "Ti", "Ti", "Ti", "Ti", "Ti", "Ti", "Ti", "Ti", "Ti", "Ti", "Ti", "Ti", "Ti", "Ti", "Ti", "N", "N", "N", "N", "N", "N", "N", "N", "Ti", "Ti", "Ti", "Ti", "Ti", "Ti", "Ti", "Ti", "N", "N", "N", "N", "Ti", "Ti", "Ti", "Ti", "Ti", "Ti", "Ti", "Ti", "N", "N", "N", "N", "Ti", "Ti", "Ti", "Ti", "Mo", "Mo", "Mo", "Mo", "Mo", "Mo", "Mo", "Mo", "Mo", "Mo", "Mo", "Mo", "Mo", "Mo", "Mo", "Mo", "Mo", "Mo", "Mo", "Mo", "Mo", "Mo", "Mo", "Mo", "Mo", "Mo", "Mo", "Mo", "Mo", "Mo", "Mo", "Mo", "Mo", "Mo", "Mo", "Mo", "Mo", "Mo", "Mo", "Mo", "Mo", "Mo", "Mo", "Mo", "Mo", "Mo", "Mo", "Mo", "Mo", "Mo", "Mo", "Mo"], "positions_angstrom": [[-10.447, -6.04, 5.5], [-10.447, -3.021, 5.5], [-3.482, -0.002, 5.5], [-3.482, -3.021, 5.5], [-10.449, -4.53, 6.791], [-10.449, -1.511, 6.791], [-3.484, 1.507, 6.791], [-3.484, -1.511, 6.791], [-12.555, -4.53, 6.793], [-5.59, -4.53, 6.793], [-5.59, 1.507, 6.793], [-5.59, -1.511, 6.793], [-8.343, -4.53, 6.791], [-8.343, -1.511, 6.791], [-8.343, -7.548, 6.791], [-1.378, -1.511, 6.791], [-6.966, -6.039, 6.722], [-6.966, -3.02, 6.722], [-6.966, 3.017, 6.722], [-6.966, -0.002, 6.722], [-10.448, -6.038, 8.202], [-10.448, -3.02, 8.202], [-3.483, -0.001, 8.202], [-3.483, -3.02, 8.202], [-6.966, -6.037, 8.864], [-6.966, -3.019, 8.864], [-0.001, -0.0, 8.864], [-6.966, -0.0, 8.864], [-9.032, -4.528, 10.272], [-9.032, -1.509, 10.272], [-9.032, -7.546, 10.272], [-2.067, -1.509, 10.272], [-11.863, -4.528, 10.272], [-4.898, -4.528, 10.272], [-4.898, 1.509, 10.272], [-4.898, -1.509, 10.272], [-6.965, -4.528, 10.272], [-6.965, -1.509, 10.272], [-6.965, -7.546, 10.272], [-6.965, 1.509, 10.272], [-10.447, -6.037, 10.272], [-10.447, -3.019, 10.272], [-3.482, 0.0, 10.272], [-3.482, -3.019, 10.272], [-6.962, -6.036, 11.682], [-6.967, -3.023, 11.699], [-6.958, 3.02, 11.698], [-6.966, 0.001, 11.675], [-10.463, -6.043, 12.348], [-10.443, -3.004, 12.35], [-3.475, 0.028, 12.317], [-3.48, -3.046, 12.32], [-10.451, -4.526, 13.791], [-10.431, -1.474, 13.741], [-3.506, 1.489, 13.725], [-3.482, -1.499, 13.67], [-12.546, -4.496, 13.883], [-5.614, -4.558, 14.05], [-5.652, 1.505, 14.041], [-5.575, -1.526, 13.746], [-8.35, -4.547, 13.857], [-8.275, -1.502, 14.008], [-8.324, -7.538, 13.994], [-1.386, -1.504, 13.809], [-6.966, -6.038, 13.705], [-6.958, -3.041, 13.803], [-6.969, 3.034, 13.785], [-6.961, 0.002, 13.685], [-10.416, -6.108, 15.099], [-10.447, -2.952, 15.091], [-3.595, -0.025, 15.055], [-3.406, -2.961, 15.053], [-12.878, 1.873, 16.892], [-10.261, 1.588, 17.268], [-7.655, 1.321, 16.983], [-11.919, 4.216, 17.086], [-13.941, -0.473, 16.832], [-11.38, -0.839, 17.185], [-8.65, -1.009, 17.025], [-15.073, -2.781, 16.851], [-12.462, -3.105, 16.952], [-16.571, -0.344, 17.33], [-9.174, 4.007, 17.077], [-13.538, -5.386, 16.833], [-17.861, -2.494, 17.389], [-13.759, 3.105, 19.293], [-11.083, 2.889, 19.375], [-8.359, 2.638, 19.346], [-5.774, 2.405, 19.364], [-14.765, 0.795, 19.33], [-12.183, 0.563, 19.36], [-9.458, 0.3, 19.379], [-15.832, -1.55, 19.405], [-13.246, -1.769, 19.296], [-10.546, -2.008, 19.421], [-16.945, -3.864, 19.413], [-14.279, -4.096, 19.264], [-11.654, -4.314, 19.426], [-12.949, 1.826, 21.675], [-10.27, 1.594, 21.675], [-7.592, 1.361, 21.675], [-11.878, 4.148, 21.675], [-14.021, -0.496, 21.675], [-11.342, -0.728, 21.675], [-8.663, -0.961, 21.675], [-15.092, -2.818, 21.675], [-12.413, -3.05, 21.675], [-16.7, -0.264, 21.675], [-9.199, 3.916, 21.675], [-13.485, -5.372, 21.675], [-17.771, -2.586, 21.675], [-13.753, 3.103, 23.898], [-11.074, 2.871, 23.898], [-8.395, 2.638, 23.898], [-5.716, 2.406, 23.898], [-14.824, 0.781, 23.898], [-12.146, 0.549, 23.898], [-9.467, 0.316, 23.898], [-15.896, -1.541, 23.898], [-13.217, -1.773, 23.898], [-10.538, -2.005, 23.898], [-16.967, -3.863, 23.898], [-14.288, -4.095, 23.898], [-11.61, -4.327, 23.898]]}, "structure_relaxed_by_DFT": {"cell_angstrom": [[-6.965, 3.019, 0.0], [-6.965, -9.056, 0.0], [0.0, 0.0, 29.398]], "elements": ["Ti", "Ti", "Ti", "Ti", "N", "N", "N", "N", "Ti", "Ti", "Ti", "Ti", "Ti", "Ti", "Ti", "Ti", "N", "N", "N", "N", "Ti", "Ti", "Ti", "Ti", "Ti", "Ti", "Ti", "Ti", "Ti", "Ti", "Ti", "Ti", "Ti", "Ti", "Ti", "Ti", "N", "N", "N", "N", "N", "N", "N", "N", "Ti", "Ti", "Ti", "Ti", "Ti", "Ti", "Ti", "Ti", "N", "N", "N", "N", "Ti", "Ti", "Ti", "Ti", "Ti", "Ti", "Ti", "Ti", "N", "N", "N", "N", "Ti", "Ti", "Ti", "Ti", "Mo", "Mo", "Mo", "Mo", "Mo", "Mo", "Mo", "Mo", "Mo", "Mo", "Mo", "Mo", "Mo", "Mo", "Mo", "Mo", "Mo", "Mo", "Mo", "Mo", "Mo", "Mo", "Mo", "Mo", "Mo", "Mo", "Mo", "Mo", "Mo", "Mo", "Mo", "Mo", "Mo", "Mo", "Mo", "Mo", "Mo", "Mo", "Mo", "Mo", "Mo", "Mo", "Mo", "Mo", "Mo", "Mo", "Mo", "Mo", "Mo", "Mo", "Mo", "Mo"], "positions_angstrom": [[-10.447, -6.04, 5.5], [-10.447, -3.021, 5.5], [-3.482, -0.002, 5.5], [-3.482, -3.021, 5.5], [-10.449, -4.53, 6.791], [-10.449, -1.511, 6.791], [-3.484, 1.507, 6.791], [-3.484, -1.511, 6.791], [-12.555, -4.53, 6.793], [-5.59, -4.53, 6.793], [-5.59, 1.507, 6.793], [-5.59, -1.511, 6.793], [-8.343, -4.53, 6.791], [-8.343, -1.511, 6.791], [-8.343, -7.548, 6.791], [-1.378, -1.511, 6.791], [-6.966, -6.039, 6.722], [-6.966, -3.02, 6.722], [-6.966, 3.017, 6.722], [-6.966, -0.002, 6.722], [-10.448, -6.038, 8.202], [-10.448, -3.02, 8.202], [-3.483, -0.001, 8.202], [-3.483, -3.02, 8.202], [-6.966, -6.037, 8.864], [-6.966, -3.019, 8.864], [-0.001, -0.0, 8.864], [-6.966, -0.0, 8.864], [-9.032, -4.528, 10.272], [-9.032, -1.509, 10.272], [-9.032, -7.546, 10.272], [-2.067, -1.509, 10.272], [-11.863, -4.528, 10.272], [-4.898, -4.528, 10.272], [-4.898, 1.509, 10.272], [-4.898, -1.509, 10.272], [-6.965, -4.528, 10.272], [-6.965, -1.509, 10.272], [-6.965, -7.546, 10.272], [-6.965, 1.509, 10.272], [-10.447, -6.037, 10.272], [-10.447, -3.019, 10.272], [-3.482, 0.0, 10.272], [-3.482, -3.019, 10.272], [-6.965, -6.038, 11.643], [-6.96, -3.018, 11.716], [-6.97, 3.018, 11.722], [-6.968, 0.002, 11.655], [-10.436, -6.058, 12.334], [-10.448, -2.998, 12.334], [-3.449, -0.009, 12.344], [-3.494, -3.008, 12.345], [-10.438, -4.527, 13.729], [-10.458, -1.467, 13.735], [-3.465, 1.471, 13.731], [-3.479, -1.51, 13.729], [-12.513, -4.492, 13.745], [-5.605, -4.578, 13.895], [-5.57, 1.462, 13.839], [-5.594, -1.488, 13.836], [-8.365, -4.561, 13.754], [-8.354, -1.458, 13.819], [-8.312, -7.502, 13.904], [-1.362, -1.522, 13.873], [-6.96, -6.038, 13.683], [-6.975, -3.024, 13.802], [-6.94, 3.03, 13.824], [-6.961, 0.004, 13.697], [-10.416, -6.075, 15.078], [-10.459, -2.982, 15.078], [-3.49, -0.002, 15.146], [-3.496, -3.014, 15.156], [-12.864, 1.749, 16.944], [-10.338, 1.51, 17.294], [-7.803, 1.238, 16.992], [-11.973, 4.137, 17.062], [-14.135, -0.099, 15.883], [-11.897, -1.125, 17.078], [-8.766, -1.111, 17.025], [-14.993, -2.387, 16.767], [-12.72, -3.656, 16.789], [-16.657, -0.423, 17.347], [-8.901, 4.128, 17.037], [-13.594, -5.907, 15.905], [-17.998, -2.586, 17.368], [-13.836, 3.014, 19.31], [-11.15, 2.813, 19.376], [-8.451, 2.566, 19.355], [-5.857, 2.342, 19.345], [-14.841, 0.68, 19.32], [-12.239, 0.465, 19.367], [-9.547, 0.213, 19.381], [-15.939, -1.65, 19.407], [-13.279, -1.869, 19.249], [-10.612, -2.084, 19.396], [-17.049, -3.942, 19.394], [-14.392, -4.166, 19.23], [-11.73, -4.378, 19.416], [-13.027, 1.744, 21.655], [-10.348, 1.512, 21.655], [-7.669, 1.28, 21.655], [-11.955, 4.066, 21.655], [-14.098, -0.578, 21.655], [-11.419, -0.81, 21.655], [-8.74, -1.042, 21.655], [-15.17, -2.9, 21.655], [-12.491, -3.132, 21.655], [-16.777, -0.345, 21.655], [-9.276, 3.834, 21.655], [-13.562, -5.454, 21.655], [-17.848, -2.667, 21.655], [-13.83, 3.022, 23.878], [-11.151, 2.789, 23.878], [-8.472, 2.557, 23.878], [-5.794, 2.325, 23.878], [-14.902, 0.7, 23.878], [-12.223, 0.467, 23.878], [-9.544, 0.235, 23.878], [-15.973, -1.622, 23.878], [-13.294, -1.854, 23.878], [-10.616, -2.087, 23.878], [-17.045, -3.944, 23.878], [-14.366, -4.176, 23.878], [-11.687, -4.409, 23.878]]}, "notes_on_the_results": {"known_limit": "The work to part is the strained film's, while the metal's surface energy is the unstrained one. The contact angle, the cap on the work of adhesion and any interface energy therefore mix the two, and may be biased where the strain changes the film's area by over 5%, as it does in this cell. The size of that bias wasn't calculated. ", "warnings": ["The first layer has been pulled out of shape. For 2 of its 13 Mo, the nearest atom of the film's other layers is 3.59 to 3.62 Å away, against 2.69 Å as it was laid. Parting the film just behind that layer wasn't calculated."]}, "run_times": ["search of a film's placings with PET-MAD (124 atoms): 90 s on 16 vCPUs (AMD EPYC).", "r²SCAN+rVV10 relaxation of a slab, 5 runs (52 to 124 atoms): 69 to 4,333 s each on 16 vCPUs (AMD EPYC, Intel Xeon)."]}